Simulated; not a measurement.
{"material": "amorphous Hf₀.₇Lu₀.₃O₁.₈₅ on monolayer MoSe₂", "family": "amorphous insulators on monolayer channels", "design": {"channel": "MoSe2", "host": "Hf", "guest": "Lu", "share": 0.3, "nitrogen": 0}, "what": "one periodic stack of amorphous Hf₀.₇Lu₀.₃O₁.₈₅ and monolayer MoSe₂, with two interfaces", "formula": "Hf28Lu12Mo12H8O78Se24", "method": "A stack is periodic, with one perfect trigonal prismatic sheet of 12 formula units between the two faces of a film of the insulator. The film was melted and quenched alone by the learned potential PET-MAD, with every mass set to 25 u, and four hydrogens on each face, which extra anions balance (two H₂O in an oxide). Restraints kept it within 21 Å, the anions apart, and each hydrogen on an anion near its face. That potential, with D3's dispersion, laid the sheet on the film and set the stack's height. Then r²SCAN+rVV10 relaxed its atoms for up to about eight steps at Γ, and r²SCAN at one other k-point lined up the sheet and the film's middle by the potentials at their atoms. The insulator's edges are medians over 6 cells of the glass alone, which PET-MAD quenched and r²SCAN relaxed. They are from PBE0 with 1/ε∞ of exact exchange, in one snapshot of PET-MAD's zero-point and 300 K vibrations. The sheet is cut from the 2H crystal, as r²SCAN+rVV10 relaxes that. Its edges are the free sheet's in HSE06, each moved as spin–orbit coupling moves r²SCAN's. The code is our DFT code, but for the crystal, the spin–orbit shifts and the glass's ε∞, which are VASP's.", "check_against_measurements": {"summary": "This method failed its check, against 20 barriers for holes by photoemission on MoS₂ and WS₂ of one or more layers. A change of insulator was 1.31 eV off (root mean square), where 0.5 was allowed and predicting no change gives 1.28. The values were 1.0 eV off, and the worst, one each of TiO₂ and ZnO, 2.5 eV. Three changes of channel on silica were 0.95 eV off, against 0.57. Six conduction edges by internal photoemission were from 0.4 eV too low to 1.4 eV too high. These figures are from before hydrogen was tethered to the anions in the melt. The channel's gap, which the barrier for electrons subtracts, is unchecked, as are the density, the permittivity and the bonds.", "properties": {}}, "caveats": ["The barriers rest on the dipoles of the film's faces, which the potential and the assumed amount of hydrogen set, and the standard errors leave that out. The potential feels no long-range field, and nothing keeps a film unpolarised. So a stack's barriers are for the film's middle, between faces whose own can differ by 2 eV. An insulator that is grown on a sheet may meet it quite differently, and its screening of the sheet's gap isn't included.", "A stack has a gap if r²SCAN gives it over 0.3 eV at its one k-point. The others are averaged in, and the mean is unsound if they are the majority.", "By our own rule, a cell is partly crystallised if its cations' strongest Bragg peak is over half a perfect crystal's. Glassy ones have 0.15 to 0.4 of it, and some lie between.", "The hybrid's gaps of these glasses can miss those of real films by about 2 eV either way. Silica's is 9.9 eV against a measured 8.9 (Afanas'ev and Stesmans, 2000).", "The quick quench leaves defects in some films, such as molecules of water, or silicon with under four anions."], "this_stack": {"electron_barrier_ev": 1.993, "hole_barrier_ev": 2.309, "r2scan_gap_at_one_k_point_ev": 1.998}, "mean_of_all_stacks": {"electron_barrier_ev": 2.2, "hole_barrier_ev": 2.101, "percent_with_a_gap": 100.0}, "partly_crystallised": false, "strongest_bragg_peak_of_the_cations": 0.291, "closest_pair_across_without_hydrogen": {"atoms": "Se–O", "angstrom": 2.87}, "hydrogens_on_no_anion": 0, "oxygens_with_two_or_more_hydrogens": 0, "quench_ps": 13.8, "structure_from_learned_potential": {"lattice_angstrom": [[11.46, 0.0, 0.0], [-5.73, 9.924, 0.0], [0.0, 0.0, 24.312]], "sites_fractional": [["Mo", 0.1699, 0.6696, 0.0562], ["Se", 0.8367, 0.3361, 0.9879], ["Se", 0.8366, 0.3362, 0.1234], ["Mo", 0.3367, 0.002, 0.0565], ["Se", 0.0032, 0.6699, 0.9886], ["Se", 0.0027, 0.6692, 0.1246], ["Mo", 0.1697, 0.1714, 0.0578], ["Se", 0.8357, 0.8362, 0.9891], ["Se", 0.8359, 0.836, 0.1249], ["Mo", 0.3361, 0.5031, 0.0567], ["Se", 0.0034, 0.1689, 0.989], ["Se", 0.0019, 0.17, 0.1252], ["Mo", 0.5027, 0.8361, 0.0563], ["Se", 0.1704, 0.503, 0.9882], ["Se", 0.1694, 0.5032, 0.1244], ["Mo", 0.502, 0.3357, 0.0563], ["Se", 0.172, 0.007, 0.9906], ["Se", 0.1699, 0.0029, 0.1251], ["Mo", 0.6692, 0.6694, 0.0567], ["Se", 0.3354, 0.3363, 0.9886], ["Se", 0.3373, 0.3376, 0.1252], ["Mo", 0.8361, 0.003, 0.0569], ["Se", 0.5028, 0.669, 0.9884], ["Se", 0.5029, 0.6701, 0.1245], ["Mo", 0.6692, 0.1687, 0.0559], ["Se", 0.3364, 0.8357, 0.9879], ["Se", 0.336, 0.8357, 0.1245], ["Mo", 0.8364, 0.503, 0.0561], ["Se", 0.5027, 0.1693, 0.988], ["Se", 0.5019, 0.1687, 0.1232], ["Mo", 0.003, 0.8365, 0.0571], ["Se", 0.6691, 0.5028, 0.9883], ["Se", 0.6694, 0.5021, 0.1244], ["Mo", 0.0039, 0.3363, 0.0562], ["Se", 0.6698, 0.0023, 0.9881], ["Se", 0.6688, 0.0033, 0.1246], ["Lu", 0.7708, 0.0672, 0.367], ["Lu", 0.232, 0.0129, 0.3284], ["O", 0.8581, 0.3082, 0.6567], ["O", 0.1071, 0.4046, 0.7641], ["O", 0.4108, 0.3939, 0.7218], ["Hf", 0.9172, 0.8606, 0.3455], ["O", 0.2564, 0.3283, 0.4376], ["O", 0.2308, 0.0539, 0.5666], ["Hf", 0.9114, 0.3109, 0.4834], ["Hf", 0.0889, 0.1616, 0.4024], ["Lu", 0.6582, 0.1067, 0.5694], ["O", 0.8985, 0.4667, 0.4433], ["Hf", 0.9668, 0.8919, 0.4752], ["Lu", 0.4474, 0.8521, 0.6561], ["O", 0.5477, 0.3, 0.3391], ["O", 0.7459, 0.5426, 0.5381], ["O", 0.4972, 0.305, 0.5628], ["O", 0.1128, 0.4834, 0.4775], ["O", 0.5469, 0.0723, 0.6439], ["Hf", 0.0481, 0.2054, 0.7701], ["O", 0.2472, 0.6635, 0.3984], ["O", 0.3076, 0.0286, 0.8062], ["Hf", 0.1672, 0.0971, 0.6374], ["Hf", 0.4854, 0.3413, 0.6425], ["O", 0.6433, 0.7545, 0.8023], ["O", 0.9421, 0.9989, 0.7944], ["O", 0.4581, 0.522, 0.3849], ["O", 0.4184, 0.2196, 0.4595], ["O", 0.9949, 0.2476, 0.8539], ["O", 0.9626, 0.6569, 0.6699], ["Hf", 0.1736, 0.5282, 0.5601], ["O", 0.0822, 0.1965, 0.6906], ["O", 0.4672, 0.0136, 0.5267], ["O", 0.0341, 0.7877, 0.526], ["Hf", 0.6874, 0.1701, 0.6989], ["O", 0.1617, 0.6419, 0.7197], ["Lu", 0.8, 0.9081, 0.6109], ["O", 0.7312, 0.7196, 0.3333], ["O", 0.2013, 0.1751, 0.7952], ["O", 0.0796, 0.0987, 0.4829], ["O", 0.8474, 0.1753, 0.7641], ["O", 0.2619, 0.9066, 0.4578], ["Hf", 0.5122, 0.5638, 0.7803], ["O", 0.5383, 0.6965, 0.4747], ["O", 0.0856, 0.5448, 0.8435], ["O", 0.8093, 0.8434, 0.5263], ["O", 0.9982, 0.0715, 0.5982], ["O", 0.7223, 0.5927, 0.75], ["Hf", 0.2668, 0.9025, 0.5415], ["O", 0.6243, 0.9847, 0.8372], ["Hf", 0.1, 0.9624, 0.8138], ["O", 0.5231, 0.3871, 0.8081], ["O", 0.7805, 0.0792, 0.6373], ["O", 0.0203, 0.3162, 0.5522], ["Hf", 0.2612, 0.6053, 0.7903], ["O", 0.9451, 0.2211, 0.4175], ["Hf", 0.4259, 0.3352, 0.3902], ["O", 0.5874, 0.9636, 0.428], ["O", 0.1232, 0.4349, 0.6423], ["O", 0.7467, 0.2309, 0.3366], ["O", 0.7845, 0.8751, 0.7039], ["Lu", 0.7444, 0.3853, 0.3823], ["Hf", 0.6949, 0.4093, 0.7721], ["O", 0.0061, 0.5488, 0.5902], ["O", 0.8108, 0.7279, 0.6284], ["O", 0.5171, 0.5266, 0.6299], ["Lu", 0.2793, 0.2453, 0.5194], ["O", 0.3425, 0.7864, 0.8235], ["O", 0.4135, 0.0262, 0.3607], ["Hf", 0.9265, 0.366, 0.8145], ["O", 0.7888, 0.0957, 0.5098], ["Lu", 0.3259, 0.5443, 0.442], ["O", 0.0335, 0.8056, 0.7647], ["Hf", 0.7381, 0.9387, 0.7761], ["O", 0.0404, 0.8663, 0.8815], ["O", 0.8991, 0.7372, 0.4198], ["O", 0.6304, 0.4578, 0.4313], ["O", 0.3718, 0.0671, 0.2585], ["O", 0.773, 0.3766, 0.8408], ["O", 0.0811, 0.9778, 0.3996], ["O", 0.7989, 0.9025, 0.4251], ["O", 0.9405, 0.0515, 0.3385], ["O", 0.4082, 0.6352, 0.7305], ["O", 0.6416, 0.2427, 0.2285], ["O", 0.6141, 0.9919, 0.2996], ["Hf", 0.9765, 0.2281, 0.6261], ["O", 0.3528, 0.9001, 0.7226], ["Hf", 0.4537, 0.9671, 0.7926], ["Hf", 0.4654, 0.0471, 0.44], ["O", 0.0511, 0.8604, 0.2981], ["O", 0.2289, 0.7092, 0.5247], ["Lu", 0.6662, 0.6573, 0.4119], ["O", 0.6509, 0.2304, 0.4429], ["O", 0.3565, 0.6494, 0.6128], ["O", 0.5992, 0.9681, 0.7316], ["O", 0.6025, 0.8634, 0.5738], ["O", 0.5637, 0.1813, 0.7678], ["O", 0.2586, 0.8413, 0.6239], ["O", 0.0635, 0.9171, 0.6741], ["O", 0.7604, 0.3055, 0.5388], ["Lu", 0.0956, 0.6608, 0.4528], ["Hf", 0.5625, 0.1469, 0.2983], ["Hf", 0.6352, 0.3593, 0.5029], ["O", 0.3412, 0.156, 0.6864], ["O", 0.2827, 0.2956, 0.6129], ["Lu", 0.3207, 0.4801, 0.6679], ["Hf", 0.8654, 0.7546, 0.7092], ["O", 0.2532, 0.2043, 0.3488], ["O", 0.6361, 0.3398, 0.6888], ["Hf", 0.3859, 0.2179, 0.7657], ["Hf", 0.164, 0.8155, 0.6969], ["Hf", 0.6784, 0.9033, 0.4854], ["O", 0.3626, 0.5295, 0.8283], ["Lu", 0.5066, 0.6397, 0.5631], ["O", 0.8806, 0.4387, 0.746], ["O", 0.3216, 0.4837, 0.5295], ["Hf", 0.9033, 0.6518, 0.5812], ["Hf", 0.999, 0.4994, 0.6759], ["H", 0.5579, 0.8997, 0.2888], ["H", 0.3068, 0.7456, 0.3793], ["H", 0.7372, 0.2888, 0.2228], ["H", 0.3649, 0.0893, 0.221], ["H", 0.0627, 0.2862, 0.8822], ["H", 0.0791, 0.6096, 0.8666], ["H", 0.0424, 0.8861, 0.92], ["H", 0.6012, 0.9312, 0.8703]]}, "structure_after_r2scan": {"lattice_angstrom": [[11.46, 0.0, 0.0], [-5.73, 9.924, 0.0], [0.0, 0.0, 24.312]], "sites_fractional": [["Mo", 0.1758, 0.5828, 0.0504], ["Se", 0.8418, 0.2498, 0.9822], ["Se", 0.8417, 0.2498, 0.1189], ["Mo", 0.3436, 0.9154, 0.0513], ["Se", 0.0089, 0.5838, 0.9824], ["Se", 0.0089, 0.5826, 0.1189], ["Mo", 0.1759, 0.0825, 0.0509], ["Se", 0.8421, 0.7491, 0.9831], ["Se", 0.8418, 0.7494, 0.1189], ["Mo", 0.3426, 0.4159, 0.0503], ["Se", 0.0099, 0.0845, 0.9827], ["Se", 0.0089, 0.083, 0.1192], ["Mo", 0.5089, 0.7485, 0.0504], ["Se", 0.1754, 0.4159, 0.9821], ["Se", 0.1762, 0.4164, 0.1188], ["Mo", 0.5093, 0.2491, 0.0504], ["Se", 0.1794, 0.9165, 0.9837], ["Se", 0.1767, 0.9163, 0.1198], ["Mo", 0.6746, 0.582, 0.0502], ["Se", 0.3419, 0.2484, 0.982], ["Se", 0.3431, 0.2496, 0.1189], ["Mo", 0.8427, 0.9171, 0.0506], ["Se", 0.5085, 0.5821, 0.9815], ["Se", 0.5089, 0.5821, 0.1188], ["Mo", 0.6752, 0.0828, 0.0505], ["Se", 0.3426, 0.7492, 0.982], ["Se", 0.3427, 0.7481, 0.1192], ["Mo", 0.8414, 0.4165, 0.0504], ["Se", 0.5085, 0.0818, 0.982], ["Se", 0.5092, 0.0826, 0.119], ["Mo", 0.0101, 0.7502, 0.0511], ["Se", 0.6747, 0.4155, 0.9816], ["Se", 0.675, 0.4167, 0.1186], ["Mo", 0.0087, 0.2498, 0.0508], ["Se", 0.6755, 0.916, 0.9821], ["Se", 0.6753, 0.916, 0.1188], ["Lu", 0.7685, 0.0924, 0.3687], ["Lu", 0.2281, 0.0363, 0.3303], ["O", 0.8569, 0.3354, 0.6585], ["O", 0.1069, 0.4305, 0.7645], ["O", 0.412, 0.4204, 0.7232], ["Hf", 0.9132, 0.8857, 0.347], ["O", 0.2539, 0.3526, 0.4396], ["O", 0.2276, 0.0785, 0.5685], ["Hf", 0.9099, 0.3345, 0.4858], ["Hf", 0.0868, 0.1864, 0.4044], ["Lu", 0.6537, 0.1306, 0.5715], ["O", 0.894, 0.4903, 0.4466], ["Hf", 0.9629, 0.9161, 0.4767], ["Lu", 0.4468, 0.8756, 0.6589], ["O", 0.5465, 0.3251, 0.3402], ["O", 0.7458, 0.569, 0.5407], ["O", 0.4977, 0.3297, 0.5643], ["O", 0.1108, 0.5087, 0.4796], ["O", 0.546, 0.0983, 0.6467], ["Hf", 0.05, 0.2317, 0.7708], ["O", 0.2436, 0.6866, 0.4002], ["O", 0.3096, 0.0561, 0.8087], ["Hf", 0.1666, 0.1235, 0.6393], ["Hf", 0.4854, 0.3668, 0.6441], ["O", 0.6448, 0.7817, 0.8056], ["O", 0.9432, 0.0221, 0.7916], ["O", 0.4551, 0.5454, 0.3862], ["O", 0.4154, 0.2429, 0.4605], ["O", 0.9985, 0.2706, 0.8544], ["O", 0.9636, 0.6833, 0.6726], ["Hf", 0.1727, 0.5538, 0.5623], ["O", 0.0843, 0.2257, 0.6914], ["O", 0.4644, 0.0405, 0.5285], ["O", 0.0323, 0.8127, 0.5279], ["Hf", 0.6879, 0.1959, 0.7012], ["O", 0.164, 0.6681, 0.7218], ["Lu", 0.7976, 0.9337, 0.6129], ["O", 0.726, 0.7482, 0.3351], ["O", 0.2026, 0.2024, 0.7958], ["O", 0.0773, 0.1223, 0.4847], ["O", 0.8474, 0.1996, 0.7656], ["O", 0.2587, 0.9309, 0.4596], ["Hf", 0.514, 0.5916, 0.7819], ["O", 0.5352, 0.7222, 0.4757], ["O", 0.087, 0.5671, 0.8456], ["O", 0.8047, 0.8666, 0.5281], ["O", 0.996, 0.0963, 0.6008], ["O", 0.726, 0.6215, 0.7527], ["Hf", 0.2647, 0.9281, 0.5435], ["O", 0.6264, 0.0125, 0.839], ["Hf", 0.102, 0.9915, 0.8147], ["O", 0.5242, 0.4153, 0.8097], ["O", 0.7784, 0.105, 0.64], ["O", 0.0202, 0.341, 0.5539], ["Hf", 0.2618, 0.6307, 0.792], ["O", 0.9428, 0.2464, 0.4195], ["Hf", 0.4241, 0.3588, 0.3916], ["O", 0.5873, 0.9918, 0.4301], ["O", 0.1217, 0.4593, 0.6441], ["O", 0.7436, 0.2556, 0.337], ["O", 0.7766, 0.8955, 0.7052], ["Lu", 0.743, 0.4096, 0.3838], ["Hf", 0.697, 0.4375, 0.7749], ["O", 0.0068, 0.575, 0.5924], ["O", 0.8173, 0.7589, 0.6308], ["O", 0.5178, 0.5524, 0.6314], ["Lu", 0.2783, 0.2711, 0.5211], ["O", 0.3436, 0.812, 0.8251], ["O", 0.4107, 0.0514, 0.3625], ["Hf", 0.926, 0.389, 0.8165], ["O", 0.7875, 0.1206, 0.5126], ["Lu", 0.3235, 0.5682, 0.4437], ["O", 0.0349, 0.8303, 0.7683], ["Hf", 0.7376, 0.9642, 0.7773], ["O", 0.04, 0.9227, 0.8867], ["O", 0.8944, 0.7611, 0.4213], ["O", 0.6276, 0.4827, 0.433], ["O", 0.3667, 0.0953, 0.2605], ["O", 0.7759, 0.404, 0.8433], ["O", 0.0765, 0.0017, 0.4011], ["O", 0.7983, 0.9299, 0.4272], ["O", 0.9383, 0.0775, 0.3401], ["O", 0.4099, 0.6624, 0.7318], ["O", 0.6302, 0.249, 0.2262], ["O", 0.6086, 0.0135, 0.3029], ["Hf", 0.9741, 0.2537, 0.6278], ["O", 0.3526, 0.9264, 0.7251], ["Hf", 0.4536, 0.9937, 0.7949], ["Hf", 0.463, 0.073, 0.4419], ["O", 0.0467, 0.8827, 0.2999], ["O", 0.2267, 0.7344, 0.527], ["Lu", 0.6616, 0.6821, 0.4135], ["O", 0.6488, 0.2556, 0.4446], ["O", 0.3546, 0.6728, 0.6144], ["O", 0.5976, 0.9924, 0.7338], ["O", 0.5995, 0.8897, 0.576], ["O", 0.5656, 0.2081, 0.77], ["O", 0.2586, 0.8673, 0.6259], ["O", 0.0667, 0.9471, 0.6792], ["O", 0.7591, 0.3301, 0.5408], ["Lu", 0.0933, 0.6852, 0.4554], ["Hf", 0.5589, 0.1697, 0.2995], ["Hf", 0.6367, 0.3868, 0.5049], ["O", 0.3414, 0.1828, 0.6882], ["O", 0.2837, 0.3216, 0.6146], ["Lu", 0.3193, 0.5039, 0.67], ["Hf", 0.8682, 0.7844, 0.7119], ["O", 0.2507, 0.2282, 0.3508], ["O", 0.6352, 0.3677, 0.6917], ["Hf", 0.388, 0.2456, 0.7672], ["Hf", 0.1648, 0.8412, 0.6991], ["Hf", 0.6769, 0.9293, 0.487], ["O", 0.3633, 0.5546, 0.8293], ["Lu", 0.5065, 0.6647, 0.5646], ["O", 0.8803, 0.4618, 0.7482], ["O", 0.3213, 0.5081, 0.5311], ["Hf", 0.9041, 0.6777, 0.5835], ["Hf", 0.9997, 0.5253, 0.6783], ["H", 0.5505, 0.9203, 0.2938], ["H", 0.3028, 0.766, 0.3793], ["H", 0.7247, 0.2906, 0.2181], ["H", 0.364, 0.1227, 0.2233], ["H", 0.0663, 0.3086, 0.8829], ["H", 0.0829, 0.6267, 0.8725], ["H", 0.9557, 0.8527, 0.9015], ["H", 0.6043, 0.9579, 0.8718]]}, "definitions": "The barrier for holes is the channel's valence edge less the insulator's, and that for electrons is the insulator's conduction edge less the channel's. By our own rule, the glass's valence edge passes over one filled level for every 20 anions, which in oxides usually puts it 0.2 to 0.7 eV under the highest, and with nitrogen can put it further. Its conduction edge passes over up to as many empty levels that are spread over fewer than ten atoms.", "run_times": ["r²SCAN and HSE06 on the channel in our DFT code, 2 runs (3 to 12 atoms): 10 to 58 s each on 16 vCPUs (AMD EPYC).", "melt, quench and vibrations of the glass with PET-MAD, 6 runs (97 atoms): 1,562 to 2,015 s each on 4 vCPUs (AMD EPYC).", "r²SCAN relaxation of the glass in our DFT code, 6 runs (97 atoms): 125 to 621 s each on 16 vCPUs (AMD EPYC, Intel Xeon).", "levels of the glass in our DFT code, once with HSE06 and twice with dielectric-dependent PBE0, 6 runs (97 atoms): 399 to 731 s each on 16 vCPUs (AMD EPYC, Intel Xeon).", "melt and quench of the film with PET-MAD, 16 runs (126 atoms): 710 to 1,511 s each on 4 vCPUs (AMD EPYC, Intel Xeon).", "relaxation of the sheet on the film with PET-MAD and D3, 16 runs (162 atoms): 271 to 607 s each on 4 vCPUs (AMD EPYC, Intel Xeon).", "r²SCAN+rVV10 relaxation of the stack in our DFT code, 16 runs (162 atoms): 100 to 324 s each on 16 vCPUs (AMD EPYC, Intel Xeon)."]}